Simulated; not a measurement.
{"formula": "UTiNb2O10", "space_group": "Fddd", "property": "lattice thermal conductivity", "of": {"temperature_K": 600}, "method": {"name": "the phonons' Boltzmann equation with three-phonon, four-phonon and isotope scattering, and wave-like tunnelling between branches, on forces from r²SCAN", "program": "The DFT code, phono3py 4.13 and FourPhonon 1.3, with our own scripts for the force constants", "known_error": "In our tests near 300 K, some in PBEsol, crystals that were too anharmonic for this method or had imaginary modes came out at 0.3 to 4 times the measured value."}, "notes": ["The crystal is taken as perfectly ordered, and any mixing of its elements on one kind of site, as in a solid solution, would usually lower the conductivity, and greatly if their masses differ widely.", "An element's sites are numbered in the order in which the structure lists them.", "Wavevectors q are in the reciprocal axes of the conventional cell. After ≡ comes the shortest equivalent one.", "The vibrations are calculated without spin–orbit coupling, which can shift them with such heavy atoms.", "The remaining notes are on the crystal's structure and ground state.", "Where empty 5f levels set the gap, that in r²SCAN can be far narrower than a hybrid functional's, and we haven't tested it against measurement.", "With spin–orbit coupling a gap in r²SCAN is usually too narrow, so it needn't be nearer the real one than the gap without."], "caution": "Some of these results are doubtful; see the notes after them.", "structure": {"origin_choice": 2, "cell": {"a": 7.239, "b": 12.479, "c": 16.902}, "sites": [["U", "8a", 0.125, 0.125, 0.125], ["Ti", "8b", 0.125, 0.125, 0.625], ["Nb", "16g", 0.125, 0.125, 0.4029], ["O", "16f", 0.125, 0.3289, 0.125], ["O", "16g", 0.125, 0.125, 0.0197], ["O", "16g", 0.125, 0.125, 0.5085], ["O", "32h", 0.0746, 0.2735, 0.8744]], "relaxed_in": "r²SCAN", "starting_structure": "a calculated one from the Materials Project"}, "values": {"conductivity_W_per_m_K": null}, "ground_state": {"method": "r²SCAN", "program": "dft", "energy_above_hull_meV_per_atom": 0, "magnetic_order": "none"}, "notes_on_the_results": {"notes": ["The conductivity isn't settled, since at 600 K the calculated widths of its phonons are on average 9.6% of their frequencies, and we trust this perturbation theory only up to 8%. The fitted force constants give no imaginary phonon.", "The solution itself came to 2.00 W/(m K), as a mean over directions. That and the figures below may be far off, and count as no values. In our tests, crystals that were too anharmonic mostly came out at 0.4 to 0.9 times their measured conductivities, but CuI at 4 times. The force constants were fitted to the forces in 50 randomly displaced supercells, with Born charges found by perturbation theory with r²SCAN.", "By direction, the solution came to 2.16 W/(m K) along a, 2.09 along b and 1.74 along c.", "The heat capacity is 2.79 MJ/(m³ K). In displacements as large as classical thermal motion's, the cubic forces are 21% of the harmonic ones. The strongest bonds set that figure, which says little of a loosely held atom. Over all the modes, most of which carry little heat, the phonons' widths are on average 9.6% of their frequencies. Four-phonon collisions make 21% of the scattering of those that carry the heat.", "Half of the heat is carried by phonons below 73 cm⁻¹, and nine tenths below 611, in a spectrum that reaches 1014. Half is carried by free paths of over 1.7 nm, in modes that hold 3.1% of the heat capacity. Half is carried by phonons that are faster than 2.3 km/s, and half by those that live longer than 0.96 ps. These medians follow whichever modes still carry the heat, so more scattering can raise them.", "By frequency, in steps of 100 cm⁻¹ from zero, the shares of the heat are 55, 18, 7, 5, 2, 2, 4 and 2%, with 4% above 800. By branch, counted from the lowest at each wavevector, the first 6 carry 22, 16, 4, 5, 2 and 1%, and the other 78 together 49%.", "These are the 8 modes with the largest shares of the heat on this mesh of 180 wavevectors, each with its number of equivalent wavevectors, its frequency, speed and lifetime, and their joint share: branch 1 at q = (1/5, 0, 0), ×2, 24 cm⁻¹, 2.6 km/s, 15 ps, 3.0%; branch 1 at q = (1/5, 1/3, 0), ×4, 31 cm⁻¹, 2.5 km/s, 9.5 ps, 2.7%; branch 1 at q = (1/5, 1/3, 1/3), ×8, 29 cm⁻¹, 2.1 km/s, 4.8 ps, 1.7%; branch 2 at q = (1/5, 0, 1/3), ×4, 38 cm⁻¹, 3.3 km/s, 3.4 ps, 1.7%; branch 1 at q = (1/5, 0, 1/3), ×4, 22 cm⁻¹, 2.3 km/s, 6.5 ps, 1.6%; branch 2 at q = (0, 0, 1/3), ×2, 16 cm⁻¹, 2.4 km/s, 15 ps, 1.6%; branch 1 at q = (0, 0, 1/3), ×2, 15 cm⁻¹, 2.3 km/s, 16 ps, 1.5%; branch 2 at q = (1/5, 1/3, 1/3), ×8, 49 cm⁻¹, 2.5 km/s, 3.0 ps, 1.5%. The modes nearest Γ also stand for the longer waves that the mesh misses, so their shares, and those of the lowest frequencies, depend on the mesh. The four-phonon rates are sampled at random, so the lifetime and share of a mode that is scattered mostly that way can be far off.", "It would be 13% higher without four-phonon scattering, the same with one isotope of each element, and 2% higher by relaxation times. Tunnelling between modes gives 58% of it, or 1.2 W/(m K), which is left out of the shares of the heat above. Our own correction for the longest sound waves, which phono3py's mesh samples poorly, gives 4% of the conductivity. In grains of 100 nm, whose walls scatter every phonon, it is 1.94 W/(m K), or 97% as much. That includes 1.2 W/(m K) of tunnelling, which was calculated again with the walls' scattering added to the modes' widths. Of the heat in those grains, tunnelling aside, half is carried below 84 cm⁻¹ and nine tenths below 627, and the lowest three branches carry 39%. With tunnelling, the conductivity within such a grain is 2.08 W/(m K) along a, 2.04 along b and 1.70 along c. Tunnelling isn't calculated again for the mean values without four-phonon scattering and with one isotope of each element, but is held at 1.2 W/(m K).", "By the fitted force constants, the lowest optical mode at Γ is 49 cm⁻¹, with 53% of its kinetic energy on O (23% on O4 and 22% on O3) and 36% on U; and the lowest mode of the waves that double the cell, at the zone-boundary point q = (1, 0, 0) ≡ (0, 1, 1), is 39 cm⁻¹, moving the atoms mostly along c, with 58% of its kinetic energy on U, 27% on O and 12% on Nb. Under 40 cm⁻¹ the fit can be off by tens of cm⁻¹, and can hide a weak instability. A mode can be low because its atoms are heavy, so these shares needn't show which atom is held most loosely.", "At 600 K its phonons are strongly damped. Heat then also shifts their frequencies, which is left out, and can change the value by a third or more.", "A separate calculation of its harmonic spectrum, by frozen waves, found no imaginary mode at its own wavevectors."]}, "run_times": {"this_property": ["Drawing of randomly displaced supercells: 3 s on 4 vCPUs (AMD EPYC).", "r²SCAN single point, 19 runs: from 45 s (112 atoms, 1 k-point) to 6.8 min (112 atoms, 4 k-points) on 4 vCPUs, summing to 51 min.", "r²SCAN single point, 8 runs (140 atoms): from 4 s (2 k-points) to 7 s (4 k-points) on one H100 GPU, summing to 45 s.", "r²SCAN single point, 27 runs: from 25 s (112 atoms, 2 k-points) to 2.4 min (140 atoms, 4 k-points) on 16 vCPUs, summing to 26 min.", "r²SCAN DFPT permittivity and Born charges with their ground state (28 atoms, 45 k-points, 384-point k-mesh for the field's response in a reduced basis): 13 min on 16 vCPUs (Intel Xeon).", "phono3py and FourPhonon, phonon Boltzmann transport with three-phonon scattering and randomly sampled four-phonon processes, after a fit of force constants to given forces (28 atoms, 180 three-phonon q-points): 5.0 min on 16 vCPUs (AMD EPYC).", "Together these used 15 vCPU-hours and 45 s of an H100."]}}